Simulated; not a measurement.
{"formula": "Li2Sn(OH)6·2H2O", "space_group": "P2_1/c", "property": "Mössbauer parameters", "of": {"nucleus": "119Sn"}, "method": {"name": "r²SCAN", "program": "dft", "known_error": "In our tests its isomer shifts missed 27 measured ones by 0.12 mm/s on average, and its splittings were typically a quarter off, and too large for tin(II)."}, "notes": ["The parameters are for atoms at rest. Velocities are for the γ ray of 23.87 keV. The splitting has the sign of eQVzz, for the excited level's tabulated quadrupole moment Q of −132 mb (Stone, IAEA, INDC(NDS)-0833, 2021).", "The isomer shift is against CaSnO₃ or SnO₂, from the density at the nucleus by a straight line that is fitted to the measured shifts of 27 sites. How well it ranks similar crystals hasn't been tested.", "Spin–orbit coupling is left out, which can move the gradients at and beside Sn. In our tests it moved some heavy elements' by next to nothing, and Bi's in Bi₂Se₃ by over half.", "The remaining notes are on the crystal's structure and ground state.", "The gap in r²SCAN is typically 20 to 30% too narrow, by our tests."], "values": {"sites": {"Sn": {"isomer_shift_mm_per_s": 0.07, "quadrupole_splitting_mm_per_s": -0.31, "Vzz_1e21_V_per_m2": 3.53, "asymmetry": 0.55, "Vzz_axis": "at 63° to its shortest bond (to O)"}}}, "structure": {"cell": {"a": 4.942, "b": 6.95, "c": 10.553, "beta": 107.89}, "sites": [["Li", "4e", 0.3853, 0.2224, 0.321], ["Sn", "2a", 0, 0, 0], ["O", "4e", 0.1906, 0.0121, 0.376], ["O", "4e", 0.1952, 0.043, 0.8555], ["O", "4e", 0.2264, 0.7518, 0.0688], ["O", "4e", 0.3182, 0.1652, 0.1322], ["H", "4e", 0.0459, 0.5263, 0.7907], ["H", "4e", 0.0944, 0.6708, 0.0974], ["H", "4e", 0.2104, 0.5944, 0.94], ["H", "4e", 0.3443, 0.2206, 0.5852], ["H", "4e", 0.3525, 0.547, 0.3625]], "relaxed_in": "r²SCAN", "starting_structure": "a calculated one from the Materials Project"}, "ground_state": {"method": "r²SCAN", "program": "dft", "energy_above_hull_meV_per_atom": 0, "magnetic_order": "none"}, "notes_on_the_results": {"notes": ["By Löwdin's projections, Sn's valence shell holds 0.82 s and 1.40 p electrons, of which the p orbital along the axis of Vzz holds 0.47 electrons, and the two across it 0.47 each on average. These counts move charge from anions to cations, so they compare only between sites with like neighbours, and to about 0.03 electron. In our tests an imbalance of under 0.2 electron followed the gradient poorly. In a few test crystals an s electron was worth about +3.6 mm/s of shift, and a p electron −0.4."]}, "run_times": {"this_property": ["r²SCAN single point with electric field gradients (42 atoms, 108 k-points): 11 s on 16 vCPUs (AMD EPYC).", "r²SCAN single point (42 atoms, 108 k-points): 15 s on 16 vCPUs (AMD EPYC).", "Together these used 6.9 vCPU-minutes."]}}